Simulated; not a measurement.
{"formula": "Ta5Mo4Au", "space_group": "P4/mmm", "property": "Mössbauer parameters", "of": {"nucleus": "197Au"}, "method": {"name": "r²SCAN", "program": "dft", "known_error": "Those of linear gold(I) were 11 to 38% too small, and those of square-planar gold(III) up to 1.9 mm/s off, most of all where the measured one is near zero."}, "notes": ["Spin–orbit coupling is left out, which can move the gradients at and beside Ta and Au. In our tests it moved some heavy elements' by next to nothing, and Bi's in Bi₂Se₃ by over half.", "The line was fitted to shifts from −1.47 to +2.45 mm/s, so one outside that range may be further off."], "structure": {"cell": {"a": 3.252, "c": 15.999}, "sites": [["Ta", "1a", 0, 0, 0], ["Ta", "2g", 0, 0, 0.1992], ["Ta", "2g", 0, 0, 0.3921], ["Mo", "2h", 0.5, 0.5, 0.0997], ["Mo", "2h", 0.5, 0.5, 0.301], ["Au", "1d", 0.5, 0.5, 0.5]], "relaxed_in": "r²SCAN", "starting_structure": "a calculated one from the Alexandria database"}, "values": {"sites": {"Au": {"isomer_shift_mm_per_s": null, "quadrupole_splitting_mm_per_s": -1.44, "Vzz_1e21_V_per_m2": -13.6, "asymmetry": 0, "Vzz_axis": "along c (towards a neighbouring Mo)"}}}, "ground_state": {"method": "r²SCAN", "program": "dft", "energy_above_hull_meV_per_atom": 42, "magnetic_order": "none"}, "notes_on_the_results": {"notes": ["The parameters are for atoms at rest. Velocities are for the γ ray of 77.3 keV. The splitting has the sign of eQVzz, for the ground level's tabulated quadrupole moment Q of +547 mb (Stone, IAEA, INDC(NDS)-0833, 2021).", "At Au the isomer shift comes out as +4.82 mm/s.", "By Löwdin's projections in the DFT code, Au's d orbitals hold 9.47 electrons, and dxy + dx²−y² − (dxz + dyz)/2 − dz² is +0.04, with z along the axis of Vzz. These counts move charge from anions to cations, so they compare only between sites with like neighbours, and to about 0.03 electron. A positive imbalance makes Vzz more positive, but uneven p orbitals, which aren't counted, often outweigh it.", "The isomer shift is against a source in Pt, from the density at the nucleus by a straight line that is fitted to the measured shifts of 12 sites. It misses those by nearly a fifth of their range, so the shift isn't given as a value."]}, "run_times": {"this_property": ["r²SCAN single point with electric field gradients (10 atoms, 2,352 k-points): 2.7 min on 4 vCPUs (Intel Xeon).", "r²SCAN single point with electric field gradients on a coarser k-mesh as a check (10 atoms, 1,176 k-points): 70 s on 4 vCPUs (Intel Xeon).", "r²SCAN single point (10 atoms, 512 k-points): 21 s on 4 vCPUs (AMD EPYC).", "Together these used 17 vCPU-minutes."]}}